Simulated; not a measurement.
{"formula": "SrB12H12", "space_group": "P31c", "property": "piezoelectric response", "method": {"name": "r²SCAN, from the Berry phases and stresses of strained cells, the Born charges and the vibrations at Γ, at 0 K", "program": "dft", "known_error": "In our tests of r²SCAN on three crystals like wurtzite, d₃₃ was 2 to 20% from the measured one, and a soft crystal's coefficients, or those whose electrons' and atoms' parts largely cancel, can be much further off."}, "notes": ["The H nuclei's zero-point motion is left out, and can change the response greatly where a hydrogen bond is short or a group of atoms turns easily.", "The coefficients are the independent ones of one domain, in Voigt's notation, with x along a and y in the plane of a and b. e is for a held strain, and d for a free crystal. Both change sign in the inverted crystal.", "The remaining notes are on the crystal's structure and ground state.", "The gap in r²SCAN is typically 20 to 30% too narrow, by our tests."], "caution": "Some of these results are doubtful; see the notes after them.", "structure": {"cell": {"a": 7.039, "c": 11.436}, "sites": [["Sr", "2b", "1/3", "2/3", -0.0002], ["B", "6c", 0.0724, 0.4723, 0.3441], ["B", "6c", 0.137, 0.7327, 0.4003], ["B", "6c", 0.1721, 0.5451, 0.4888], ["B", "6c", 0.2128, 0.7084, 0.2552], ["H", "6c", 0.0005, 0.7801, 0.9217], ["H", "6c", 0.0614, 0.4585, 0.573], ["H", "6c", 0.1119, 0.4466, 0.8207], ["H", "6c", 0.1266, 0.7392, 0.1727]], "relaxed_in": "r²SCAN", "starting_structure": "a calculated one from the Materials Project"}, "values": {"largest_longitudinal_e_C_per_m2": 0.15, "largest_longitudinal_d_pC_per_N": 7.6, "largest_shear_d_pC_per_N": 14.5, "size_of_hydrostatic_d_pC_per_N": 0.5, "largest_longitudinal_g_mV_m_per_N": 171, "largest_thickness_coupling_k2_percent": 1.5, "largest_shear_thickness_coupling_k2_percent": null, "largest_clamped_film_e31f_C_per_m2": 0.2, "largest_harvesting_figure_GPa": 0.91, "e_C_per_m2": {"e11": 0.13, "e15": 0.04, "e31": 0.04, "e33": -0.06}, "d_pC_per_N": {"d11": 6.8, "d15": 5.0, "d31": 1.2, "d33": -1.9}, "elastic_constants_GPa": {"C11": 36.9, "C12": 16.6, "C13": 11.2, "C33": 43.8, "C44": 12.6, "C15": -1.4}}, "ground_state": {"method": "r²SCAN", "program": "dft", "energy_above_hull_meV_per_atom": 0, "magnetic_order": "none"}, "notes_on_the_results": {"notes": ["The longitudinal e is largest in size along (x, y, z) = (0.97, 0.00, 0.25), at +0.15 C/m². Of that, +0.05 comes from the electrons with the atoms held, and +0.10 from the atoms' shifts, to which the vibration at 113 cm⁻¹ (59% Sr and 37% B, by kinetic energy) gives +0.16.", "A plate's most nearly longitudinal thickness vibration has a coupling k² of up to 1.5%, with the plate's normal along (x, y, z) = (0.96, 0.00, 0.28). Along it, the static permittivity with the cell held is 4.8, and the stiffness against stretching is 36 GPa. A shear thickness vibration's k² is too unsure to count as a result, since a small error in the forces would change it by more than a quarter.", "In a film that its substrate holds in the plane, the transverse coefficient e₃₁,f, which is the charge on its faces for a stretch in the plane, is up to 0.20 C/m² in size, with the film's normal along a. With that normal, e₃₁,f is −0.20 C/m² for a stretch along (x, y, z) = (0.00, 1.00, 0.00), against −0.04 for one across that. Of the −0.20, −0.01 comes from the electrons with the atoms held, and −0.19 from the atoms' shifts, to which the vibration at 113 cm⁻¹ (59% Sr and 37% B, by kinetic energy) gives −0.26. The harvesting figure e₃₁,f²/ε is up to 0.91 GPa, with the normal along a, where the film's relative permittivity is 4.9.", "In size, the largest longitudinal d is 7.6 pC/N, along (x, y, z) = (0.97, 0.00, 0.24). The largest voltage coefficient g of a plate with electrodes on its faces, which is d over the free crystal's permittivity, both along its normal, is 171 mV m/N, along (x, y, z) = (0.97, 0.00, 0.26). The largest shear coefficient of any cut is 14.5 pC/N in size, with the field along the lattice's [1 −1 0], and the shear in a plane that contains the field. The hydrostatic coefficient, which is the polarisation that an equal pressure on all sides gives, is 0.5 pC/N in size. For a field along the polar axis, in whichever sense gives the larger result, the least of the three principal strain coefficients is −1.2 pC/N.", "Those oversensitive figures came out as follows: the shear k² 4.5%."]}, "run_times": {"this_property": ["r²SCAN DFPT Γ-point phonons, permittivity and Born charges with their ground state (50 atoms, 32 k-points, further k-points of its own for the field's response): 1.8 min on 16 vCPUs (AMD EPYC).", "r²SCAN single point with Berry-phase polarisation, 5 runs (50 atoms, 48 k-points): 9 to 14 s each on 16 vCPUs (AMD EPYC), summing to 59 s.", "Together these used 45 vCPU-minutes."]}}